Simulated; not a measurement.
{"formula": "BaSb(PO4)2", "space_group": "P-3", "property": "electric field gradients and quadrupole couplings", "method": {"name": "r²SCAN", "program": "dft", "known_error": "In our tests on 74 crystals, none a known magnet or with a U, 83 quadrupole couplings lay typically 10% from the measured ones, but small ones can be far off, and in four salts with nearly degenerate d orbitals Fe's Mössbauer splittings were mostly 1.6 to 3 times too large."}, "notes": ["The gradients are for atoms at rest. Vzz is the tensor's principal value of largest size. A coupling is the size of eQVzz/h, for the isotope's tabulated quadrupole moment Q (Stone, IAEA, INDC(NDS)-0833, 2021). A site's number counts its element's sites in the structure's order.", "Spin–orbit coupling is left out, which can move the gradients at and beside Sb. In our tests it moved some heavy elements' by next to nothing, and Bi's in Bi₂Se₃ by over half.", "The gradients are those of the magnetic state, whose order, uneven filling of the orbitals or slight distortion can give a site a gradient or an asymmetry that the structure's symmetry forbids. Where it makes a site's atoms differ, the largest is given. An NQR line leaves out the hyperfine field of that order, which would split it.", "The remaining notes are on the crystal's structure and ground state.", "r²SCAN can choose the wrong magnetic order, or give one to a crystal that really has none."], "caution": "The crystal's structure or ground state is in some doubt; see the notes after the results.", "values": {"sites": {"Ba": {"Vzz_1e21_V_per_m2": 8.16, "asymmetry": 0.0, "isotope": "137Ba", "quadrupole_coupling_size_MHz": 46.5, "highest_NQR_line_MHz": 23.3}, "Sb": {"Vzz_1e21_V_per_m2": -2.59, "asymmetry": 0.0, "Vzz_axis": "along c", "isotope": "121Sb", "quadrupole_coupling_size_MHz": 33.9, "highest_NQR_line_MHz": 10.2}, "P": {"Vzz_1e21_V_per_m2": -2.53, "asymmetry": 0.0}, "O1": {"Vzz_1e21_V_per_m2": 7.39, "asymmetry": 0.0, "isotope": "17O", "quadrupole_coupling_size_MHz": 4.57, "highest_NQR_line_MHz": 1.37}, "O2": {"Vzz_1e21_V_per_m2": 10.4, "asymmetry": 0.38, "isotope": "17O", "quadrupole_coupling_size_MHz": 6.46, "highest_NQR_line_MHz": 1.89}}}, "structure": {"cell": {"a": 4.948, "c": 7.962}, "sites": [["Ba", "1a", 0, 0, 0], ["Sb", "1b", 0, 0, 0.5], ["P", "2d", "1/3", "2/3", 0.2667], ["O", "2d", "1/3", "2/3", 0.0766], ["O", "6g", 0.0561, 0.3541, 0.3301]], "relaxed_in": "r²SCAN", "starting_structure": "a calculated one from the Alexandria database"}, "ground_state": {"method": "r²SCAN", "program": "dft", "energy_above_hull_meV_per_atom": 82, "magnetic_order": "antiferromagnetic", "kind_of_order_is_decided_in_this_method": false}, "notes_on_the_results": {"notes": ["By Löwdin's projections, Sb's p orbital along the axis of Vzz holds 0.53 electrons, and the two across it 0.52 each on average. These counts move charge from anions to cations, so they compare only between sites with like neighbours, and to about 0.03 electron. In our tests an imbalance of under 0.2 electron followed the gradient poorly.", "The remaining notes are on the crystal's structure and ground state.", "The magnetic order is undecided, since the lowest states are too close to rank with confidence.", "The gap depends on the order: in r²SCAN and on the same k-points, another state, with a net moment of 1.0 μB per formula unit, has a gap that is 0.17 eV narrower.", "In r²SCAN, a gap as narrow as this crystal's is often half the real one, or less.", "By the formula's charges, its Sb has a partly filled s shell, so in the real crystal those ions may split into two valences, and have no moments. In our tests the lowest forms of BaBiO₃, SrBiO₃ and BiO₂ had two Bi sites and no moments."]}, "run_times": {"this_property": ["r²SCAN single point with electric field gradients (24 atoms, 144 k-points, spin-polarised): 20 s on 16 vCPUs (AMD EPYC).", "r²SCAN single point (24 atoms, 144 k-points, spin-polarised): 24 s on 16 vCPUs (AMD EPYC).", "Together these used 12 vCPU-minutes."]}}